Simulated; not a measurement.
{"formula": "ZnWF6", "space_group": "R-3", "property": "band gap", "method": {"name": "HSE06, without phonons or spin–orbit coupling", "program": "dft", "known_error": "In our one test on a magnet of a 4d or 5d metal HSE06's gap was about 2 eV wider than the measured one, and in 44 magnetic insulators of 3d metals it missed by 0.7 eV on average."}, "notes": ["Those differ slightly, which adds to the error of any difference between the runs, and can by itself fail a check.", "The least direct gap is taken within one spin.", "Spin–orbit coupling, which is left out, may change this gap.", "An atomic sphere holds only a third to three quarters of a 4d or 5d ion's spin.", "Coordinates of k are in the reciprocal axes of the conventional cell.", "The remaining notes are on the crystal's structure and ground state.", "The gap in r²SCAN+U may be too narrow, but a U on Mo or W can also open a gap in a crystal that is really a metal.", "The magnetic orders were compared without spin–orbit coupling, which is strong on W, and can change which is lowest.", "r²SCAN+U can choose the wrong magnetic order, or give one to a crystal that really has none."], "caution": "The crystal's structure or ground state is in some doubt; see the notes after the results.", "values": {"band_gap_eV": 2.07, "gap_type": "indirect", "valence_top_at": "Γ", "conduction_bottom_at": "zone-boundary point k = (0.5, 0, 0.5)", "least_direct_gap_eV": 2.14, "least_direct_gap_at": "Γ", "band_gap_with_spin_orbit_eV": null, "sizes_of_the_largest_moments_within_atomic_spheres_μB": {"W": 0.96}}, "structure": {"cell": {"a": 5.075, "c": 14.202}, "sites": [["Zn", "3a", 0, 0, 0], ["W", "3b", 0, 0, 0.5], ["F", "18f", 0.0069, 0.3712, 0.2503]], "relaxed_in": "r²SCAN+U (U = 3 eV on W)", "starting_structure": "a calculated one from the Materials Project"}, "ground_state": {"method": "r²SCAN+U", "program": "dft", "energy_above_hull_meV_per_atom": 0, "band_gap_eV": 2.27, "band_gap_with_spin_orbit_eV": 2.16, "magnetic_order": "ferromagnetic", "kind_of_order_is_decided_in_this_method": false}, "notes_on_the_results": {"notes": ["Both edges belong to the majority spin.", "HSE06 with spin–orbit coupling isn't set up here for magnets. The change that the coupling makes in r²SCAN+U would leave a gap of 1.96 eV, but what it does to this partly filled shell there needn't hold in HSE06.", "The remaining notes are on the crystal's structure and ground state.", "The magnetic order is undecided, since the lowest states are too close to rank with confidence.", "The gap depends on the order: in r²SCAN+U and on the same k-points, another state, with opposed spins and no net moment, has a gap that is 0.05 eV wider."]}, "run_times": {"this_property": ["HSE06 single point with band energies (8 atoms, 4×4×4 k-mesh, bands at 1 k-point, spin-polarised): 18 s on 16 vCPUs (AMD EPYC).", "PBEsol+U single point, 2 runs (8 atoms, 25 k-points, spin-polarised): 5 s each on 4 vCPUs (AMD EPYC).", "PBEsol+U search for the lowest filling of the orbitals (8 atoms, 25 k-points, spin-polarised, light settings): 8 s on 4 vCPUs (AMD EPYC).", "HSE06 single point with band energies (8 atoms, 4×4×4 k-mesh, bands at 1 k-point, spin-polarised): 31 s on 16 vCPUs (AMD EPYC).", "Together these used 14 vCPU-minutes."]}}